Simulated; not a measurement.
{"formula": "BiMn3O8", "space_group": "P4_332", "property": "electric field gradients and quadrupole couplings", "method": {"name": "r²SCAN+U (U = 1.7 eV on Mn)", "program": "dft", "known_error": "In our tests on 74 crystals, none a known magnet or with a U, 83 quadrupole couplings lay typically 10% from the measured ones, but small ones can be far off, and in four salts with nearly degenerate d orbitals Fe's Mössbauer splittings were mostly 1.6 to 3 times too large."}, "notes": ["The gradients are for atoms at rest. Vzz is the tensor's principal value of largest size. A coupling is the size of eQVzz/h, for the isotope's tabulated quadrupole moment Q (Stone, IAEA, INDC(NDS)-0833, 2021, and for Bi arXiv:2503.19488). A site's number counts its element's sites in the structure's order. The gradients are calculated with harder PAW data than usual, which can change the gradients at elements other than Bi by about a tenth.", "Spin–orbit coupling is left out, which can move the gradients at and beside Bi. In our tests it moved some heavy elements' by next to nothing, and Bi's in Bi₂Se₃ by over half.", "The gradients are those of the magnetic state, whose order, uneven filling of the orbitals or slight distortion can give a site a gradient or an asymmetry that the structure's symmetry forbids. Where it makes a site's atoms differ, the largest is given. An NQR line leaves out the hyperfine field of that order, which would split it.", "The remaining notes are on the crystal's structure and ground state.", "In our tests on oxides, the gap in r²SCAN with a U missed measured ones by 0.5 eV on average, and was about as often too wide as too narrow.", "r²SCAN+U can choose the wrong magnetic order, or give one to a crystal that really has none."], "structure": {"cell": {"a": 8.473}, "sites": [["Bi", "4a", 0.125, 0.125, 0.125], ["Mn", "12d", 0.125, 0.5983, 0.6517], ["O", "8c", 0.3761, 0.3761, 0.3761], ["O", "24e", 0.0707, 0.8617, 0.097]], "relaxed_in": "r²SCAN+U (U = 1.7 eV on Mn)", "starting_structure": "a calculated one from the Alexandria database"}, "values": {"sites": {"Bi": {"Vzz_1e21_V_per_m2": -37.9, "asymmetry": 0.0, "Vzz_axis": "along ⟨111⟩", "isotope": "209Bi", "quadrupole_coupling_size_MHz": 387, "highest_NQR_line_MHz": 64.5}, "Mn": {"Vzz_1e21_V_per_m2": -1.74, "asymmetry": 0.18, "isotope": "55Mn", "quadrupole_coupling_size_MHz": 13.9, "highest_NQR_line_MHz": 4.13}, "O1": {"Vzz_1e21_V_per_m2": -3.68, "asymmetry": 0.0, "isotope": "17O", "quadrupole_coupling_size_MHz": 2.28, "highest_NQR_line_MHz": 0.684}, "O2": {"Vzz_1e21_V_per_m2": -4.89, "asymmetry": 0.4, "isotope": "17O", "quadrupole_coupling_size_MHz": 3.03, "highest_NQR_line_MHz": 0.882}}}, "ground_state": {"method": "r²SCAN+U", "program": "dft", "energy_above_hull_meV_per_atom": 123, "magnetic_order": "ferromagnetic"}, "notes_on_the_results": {"notes": ["Among the atoms of Bi, Vzz lies along 4 different directions.", "By Löwdin's projections, Bi's p orbital along the axis of Vzz holds 0.58 electrons, and the two across it 0.47 each on average. These counts move charge from anions to cations, so they compare only between sites with like neighbours, and to about 0.03 electron. In our tests an imbalance of under 0.2 electron followed the gradient poorly."]}, "run_times": {"this_property": ["r²SCAN+U single point with electric field gradients (48 atoms, 5×5×5 k-mesh, spin-polarised, 800 eV cutoff): 5.1 min on 16 vCPUs (Intel Xeon).", "r²SCAN+U single point (48 atoms, 5×5×5 k-mesh, spin-polarised): 2.3 min on 16 vCPUs (Intel Xeon).", "Together these used 2.0 vCPU-hours."]}}